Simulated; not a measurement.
{"formula": "YVO4", "space_group": "P4/nbm", "property": "refractive index and optical absorption", "method": {"name": "r²SCAN by independent particles, moved to HSE06's gap, without excitons, local fields, phonons or spin–orbit coupling", "program": "dft", "known_error": "In our tests on 54 crystals with direct gaps over 1.2 eV, it missed the refractive index measured below the gap by 3% on average, while Abbe numbers were about a quarter too high, and absorption near the edge was often only half the measured."}, "notes": ["The onsets share the error of HSE06's gap. In our tests on 25 oxides of early transition metals to which it gave 2 to 4 eV, HSE06 missed the measured gap, mostly an edge of absorption, by 0.4 eV on average, and was usually too wide.", "The remaining notes are on the crystal's structure and ground state.", "In our tests on thirteen oxides of pentavalent V, the gap in r²SCAN was from 13% narrower than the measured one to 30% wider, and more often wider."], "values": {"refractive_index_at_long_wavelengths": 2.2, "electronic_permittivity": 4.83, "refractive_index_at_589_nm": 2.27, "refractive_index_at_589_nm_by_polarisation": {"across c": 2.21, "along c": 2.38}, "birefringence_at_long_wavelengths": 0.148, "birefringence_at_589_nm": 0.163, "abbe_number": 23, "onset_of_direct_absorption_at_1_per_μm_eV": 4.1, "onset_above_band_gap_eV": 0.34, "onset_of_direct_absorption_at_10_per_μm_eV": 4.57, "direct_absorption_at_589_nm_per_μm": 0, "efficiency_of_an_ideal_solar_cell_0.5_μm_thick_by_direct_absorption_percent": 0.0}, "measured": ["Measured on YVO4 (tetragonal, I41/amd): refractive index 2.1 (single crystal, average index).", "Measured on YVO4 (zircon, I41/amd): refractive index 2 (at 589 nm, in the basal plane).", "Measured on YVO4 (I41/amd): refractive index 2.2154 (at 632.8 nm, along c, 298 K).", "Measured on YVO4 (zircon type, I41/amd): refractive index 1.98 (at 589 nm, synthetic).", "Measured on YVO4 (I41/amd): refractive index 1.96 (single crystal, in the basal plane, typical value).", "Measured on YVO4 (zircon, I41/amd): refractive index 2.1554 (single crystal, at 1300 nm, along c).", "Measured on YVO4 (I41/amd): refractive index 1.9573 (at 1064 nm, in the basal plane, minimum deviation).", "Measured on YVO4 (tetragonal, I41/amd): size of the birefringence 0.23 (single crystal, at 589 nm).", "Measured on YVO4 (I41/amd): size of the birefringence 0.2225 (single crystal, at 633 nm, 298 K)."], "structure": {"origin_choice": 2, "cell": {"a": 5.442, "c": 4.735}, "sites": [["Y", "2a", 0.25, 0.25, 0], ["V", "2d", 0.75, 0.25, 0.5], ["O", "8m", 0.0795, 0.9205, 0.2618]], "relaxed_in": "r²SCAN", "starting_structure": "a calculated one from the Open Quantum Materials Database"}, "ground_state": {"method": "r²SCAN", "program": "dft", "energy_above_hull_meV_per_atom": 77, "magnetic_order": "none"}, "notes_on_the_results": {"notes": ["Every transition is moved up by 1.14 eV, which makes the least direct gap 3.76 eV, as in HSE06. That is also its band gap.", "The transition across r²SCAN's least direct gap, at Γ, is forbidden or nearly so: its Kane energy 2|p|²/m is under 0.01 eV. The first transition at that point whose mean Kane energy is 1 eV or more lies 1.16 eV higher.", "Direct absorption that is under 1 per μm, but can still matter in a thick piece, begins at the least direct gap of 3.76 eV.", "Some polarisation reaches 1 per μm at 4.04 eV, and at 4.25 eV all of them do, a spread of 0.22 eV. By axis, it is first reached at 4.25 eV across c and 4.04 eV along c.", "Up to 11 eV, the mean ε₂, smoothed by 0.1 eV, has peaks of 7.7 at 5.4 eV, 4.9 at 6.6 eV and 7.1 at 7.9 eV.", "The remaining notes are on the crystal's structure and ground state.", "The crystal's relaxation began in space group P2/c with 12 atoms in the primitive cell, and ended within 0.03 Å of the higher symmetry of space group P4/nbm.", "The crystal lies 77 meV per atom above another structure of this formula, a measured one (COD 9009764) in space group I4_1/amd."]}, "run_times": {"this_property": ["HSE06 single point with band energies (12 atoms, 5×5×5 k-mesh, bands at 7 k-points): 16 s on 16 vCPUs (AMD EPYC).", "r²SCAN single point with independent-particle optics (12 atoms, 108 k-points, 101 bands, k·p interpolation between the k-points): 46 s on 4 vCPUs (AMD EPYC).", "r²SCAN single point with independent-particle optics (12 atoms, 108 k-points, 1 k-point for the optics, 39 empty bands): 10 s on 4 vCPUs (AMD EPYC).", "Together these used 8.0 vCPU-minutes."]}}